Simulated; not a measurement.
{"formula": "Mg6CoSn2", "space_group": "P-62m", "property": "Bader charges", "method": {"name": "r²SCAN, with Bader's analysis of the density", "program": "our DFT code", "known_error": "In our tests on over 100 crystals, our DFT code's and VASP's mean charges of an element differed by 0.01 e in the median, and by about 0.3 e at most, in perchlorates, where our DFT code's match a calculation with all the electrons."}, "notes": ["A Bader charge is not an oxidation state: in a salt it's usually smaller, and in an alloy it also counts how the atoms share the space.", "Our own script averages the atoms' charges, and gives any maximum of the density on a bond between two like atoms of a non-metal or metalloid to those atoms.", "Electrons between the atoms, as in an electride, count as an atom's unless the density has a maximum there.", "The values leave out spin–orbit coupling.", "The remaining notes are on the crystal's structure and ground state.", "r²SCAN puts the magnetic metals Cr, Fe and Co too low in energy beside many of their compounds, so one that has been made can seem unstable, most of all where that element is among its competing phases.", "r²SCAN can give a metal moments that are too large, or that the real one lacks, and can choose the wrong order."], "structure": {"cell": {"a": 8.011, "c": 3.375}, "sites": [["Mg", "3f", 0.3557, 0, 0], ["Mg", "3g", 0.7493, 0, 0.5], ["Co", "1a", 0, 0, 0], ["Sn", "2d", "1/3", "2/3", 0.5]], "relaxed_in": "r²SCAN", "starting_structure": "a calculated one from the Alexandria database"}, "values": {"mean_charges_e": {"Mg": 1.45, "Co": -4.08, "Sn": -2.3}, "mean_basin_volumes_Å3": {"Mg": 7.7, "Co": 47.1, "Sn": 47.1}}, "ground_state": {"method": "r²SCAN", "program": "our DFT code", "energy_above_hull_meV_per_atom": 125, "magnetic_order": "antiferromagnetic"}, "run_times": {"this_property": ["Our DFT code, r²SCAN single point with Bader charges (18 atoms, 392 k-points, spin-polarised): 57 s on 16 vCPUs (AMD EPYC)."]}}